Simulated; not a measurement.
{"formula": "Cs2PaOCl5", "space_group": "I4mm", "property": "relaxed structure and formation energy", "method": {"name": "r²SCAN+rVV10", "program": "dft", "known_error": "On compounds of Pa to Cm in our tests, with or without rVV10, it missed over 50 measured formation enthalpies by 0.07 to 0.08 eV per atom and 147 volumes by 2.2% on average. Its competing phases and elements may have used any of our builds. Put on one zero, their energies agreed within 0.13 meV per atom in nine of ten, but about one magnetic run in fifty ended in another state."}, "notes": ["The values with spin–orbit coupling rest on a further run, with no atom moved. All the others leave it out. With Pa to Cm we haven't tested the coupling's effect on the formation energy against measurement, and it can differ much between functionals and between programs.", "The hull is built from a list of measured and predicted phases of these elements, in the same method. Most of those were relaxed by a learned potential and then loosely by DFT, which in a few left the potential's cell as it was.", "In our tests the cohesive energies of Th to Cm missed by up to 1 eV per atom.", "A label such as Cl1 counts that element's sites, in the structure's order.", "The formation energy is relative to bcc Cs, tetragonal Pa, O₂ molecules and Cl₂ molecules.", "Our list of phases has no other structure of this formula, so none was compared.", "Few compounds of Pa have been made, so a missing competing phase is likelier than usual.", "Protactinium has no stable isotope, so this crystal is radioactive.", "Where empty 5f levels set the gap, that in r²SCAN+rVV10 can be far narrower than a hybrid functional's, and we haven't tested it against measurement.", "With spin–orbit coupling a gap in r²SCAN+rVV10 is usually too narrow, so it needn't be nearer the real one than the gap without."], "structure": {"cell": {"a": 7.424, "c": 10.207}, "sites": [["Cs", "4b", 0, 0.5, 0], ["Pa", "2a", 0, 0, 0.237], ["O", "2a", 0, 0, 0.0567], ["Cl", "2a", 0, 0, 0.4943], ["Cl", "8c", 0.2528, 0.2528, 0.2513]], "relaxed_in": "r²SCAN+rVV10", "before_relaxation": {"source": "a calculated one from the Alexandria database", "space_group": "I4mm", "cell": {"a": 7.75, "c": 10.626}, "sites": [["Cs", "4b", 0, 0.5, 0], ["Pa", "2a", 0, 0, 0.24], ["O", "2a", 0, 0, 0.0646], ["Cl", "2a", 0, 0, 0.488], ["Cl", "8c", 0.2433, 0.2433, 0.2509]]}}, "values": {"formation_energy_eV_per_atom": -2.559, "energy_above_hull_meV_per_atom": 11, "cohesive_energy_eV_per_atom": 4.54, "band_gap_eV": 3.64, "gap_is_direct": false, "least_direct_gap_eV": 3.65, "density_g_per_cm3": 4.07, "volume_Å3_per_atom": 31.26, "magnetic_order": "none", "formation_energy_with_spin_orbit_eV_per_atom": -2.564, "band_gap_with_spin_orbit_eV": 3.37, "least_direct_gap_with_spin_orbit_eV": 3.38, "dimensions_of_bonding": 3, "is_polar": true, "nearest_neighbours_Å": {"Pa–O": 1.84, "Pa–Cl": 2.63, "Cs–Cl": 3.65}, "neighbours": {"Cs": "10 Cl (4 at 3.65, 4 at 3.67 and 2 at 3.71 Å) and 2 O at 3.76 Å [CsCl₁₀O₂ cuboctahedron]", "Pa": "1 O at 1.84 Å and 5 Cl (1 at 2.63 and 4 at 2.66 Å) [PaOCl₅ octahedron, uneven bonds, angles 87 to 93°]", "O": "1 Pa at 1.84 Å and 4 Cs at 3.76 Å", "Cl1": "1 Pa at 2.63 Å and 4 Cs at 3.71 Å", "Cl2": "1 Pa at 2.66 Å and 4 Cs (2 at 3.65 and 2 at 3.67 Å)"}, "lowest_mixture_of_other_formulas": [{"formula": "CsPaCl6", "space_group": "C2/c", "share_of_atoms": 0.533, "formation_energy_eV_per_atom": -2.32, "structure_is_by_analogy": true}, {"formula": "CsCl", "space_group": "Pm-3m", "share_of_atoms": 0.311, "formation_energy_eV_per_atom": -2.341, "structure_is_from": "the Materials Project"}, {"formula": "Pa2O5", "space_group": "R-3m", "share_of_atoms": 0.156, "formation_energy_eV_per_atom": -3.888, "structure_is_from": "our own calculations"}], "energy_above_that_mixture_meV_per_atom": 11}, "notes_on_the_results": {"notes": ["DFT reaches this structure both by itself and after a learned potential has taken the relaxation's first steps. No distortion of lower symmetry was looked for, except any that an order of spins or orbitals brings, so the crystal may be unstable against one.", "The relaxed crystal is itself among the listed phases, one from Alexandria.", "No moments survive from a start with parallel spins.", "The band gap is indirect, from a point near k = (0.18, 0.18, 1) to Γ. The least direct gap lies at a point near k = (0.18, 0.18, 1). Here k is in the reciprocal axes of the conventional cell."]}, "run_times": {"relaxation_and_ground_state": ["The learned potential PET-MAD, first guess at the structure, which DFT may not use (9 atoms): 9 s on 4 vCPUs (Intel Xeon).", "r²SCAN+rVV10 single point, 4 runs (9 atoms): from 3 s (3×3×3 k-mesh) to 22 s (45 k-points, spin-polarised) on 4 vCPUs, summing to 52 s.", "r²SCAN+rVV10 relaxation, 2 runs (9 atoms): 10 s (3×3×3 k-mesh, 5 steps) and 27 s (45 k-points, 6 steps) on 4 vCPUs.", "r²SCAN+rVV10 single point with band energies, 2 runs (9 atoms, 45 k-points): 8 s (bands at 17 k-points) and 12 s (bands at 38 k-points) on 4 vCPUs.", "r²SCAN+rVV10+SOC single point with band energies, 2 runs (9 atoms, 3×3×3 k-mesh): 5 s (bands at 10 k-points) and 5 s (with a search for the band edges over many further k-points) on 16 vCPUs (AMD EPYC).", "Together these used 11 vCPU-minutes."]}}